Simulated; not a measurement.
{"formula": "Mg2HfZr9", "space_group": "P4/mmm", "property": "relaxed structure and formation energy", "method": {"name": "r²SCAN", "program": "dft", "known_error": "On alloys and other crystals with few anions or none in our tests, it missed measured formation enthalpies by 0.05 eV per atom and volumes by 1.5% on average. Its competing phases and elements may have used any of our builds. Put on one zero, their energies agreed within 0.13 meV per atom in nine of ten, but about one magnetic run in fifty ended in another state."}, "notes": ["A learned potential took the relaxation's first steps, and DFT finished it. No distortion of lower symmetry was looked for, except any that an order of spins or orbitals brings, so the crystal may be unstable against one.", "The values with spin–orbit coupling rest on a further run, with no atom moved. All the others leave it out.", "The hull is built from a list of measured and predicted phases of these elements, in the same method. Most of those were relaxed by a learned potential and then loosely by DFT, which in a few left the potential's cell as it was.", "In our tests the cohesive energies of 22 transition metals missed by 0.4 eV per atom on average, and a compound carries its elements' errors in proportion.", "The states at the Fermi level are averaged over about 0.1 eV.", "A label such as Zr1 counts that element's sites, in the structure's order.", "The formation energy is relative to hcp Mg, hcp Hf and ω-Zr (lower in r²SCAN than its usual form).", "Our list of phases has no other structure of this formula, so none was compared."], "structure": {"cell": {"a": 4.508, "c": 13.435}, "sites": [["Mg", "2g", 0, 0, 0.3343], ["Hf", "1a", 0, 0, 0], ["Zr", "1c", 0.5, 0.5, 0], ["Zr", "2e", 0, 0.5, 0.5], ["Zr", "2h", 0.5, 0.5, 0.3378], ["Zr", "4i", 0, 0.5, 0.1655]], "relaxed_in": "r²SCAN", "before_relaxation": {"source": "a calculated one from the Alexandria database", "space_group": "P4/mmm", "cell": {"a": 4.508, "c": 13.413}, "sites": [["Mg", "2g", 0, 0, 0.3345], ["Hf", "1a", 0, 0, 0], ["Zr", "1c", 0.5, 0.5, 0], ["Zr", "2e", 0, 0.5, 0.5], ["Zr", "2h", 0.5, 0.5, 0.3367], ["Zr", "4i", 0, 0.5, 0.1654]]}}, "values": {"formation_energy_eV_per_atom": 0.042, "energy_above_hull_meV_per_atom": 58, "cohesive_energy_eV_per_atom": 5.04, "band_gap_eV": 0.0, "states_at_fermi_level_per_eV_per_atom": 1.09, "unenhanced_sommerfeld_coefficient_mJ_per_K2_per_mol_of_atoms": 2.57, "density_g_per_cm3": 6.37, "volume_Å3_per_atom": 22.75, "magnetic_order": "none", "formation_energy_with_spin_orbit_eV_per_atom": 0.041, "band_gap_with_spin_orbit_eV": 0.0, "states_at_fermi_level_with_spin_orbit_per_eV_per_atom": 1.09, "dimensions_of_bonding": 3, "is_polar": false, "nearest_neighbours_Å": {"Zr–Zr": 3.14, "Hf–Zr": 3.17, "Mg–Zr": 3.17}, "neighbours": {"Mg": "12 Zr (4 at 3.17, 4 at 3.19 and 4 at 3.20 Å) [cuboctahedron]", "Hf": "12 Zr (8 at 3.17 and 4 at 3.19 Å) [cuboctahedron]", "Zr1": "8 Zr at 3.17 Å and 4 Hf at 3.19 Å [cuboctahedron]", "Zr2": "8 Zr (4 at 3.14 and 4 at 3.19 Å) and 4 Mg at 3.17 Å [cuboctahedron]", "Zr3": "8 Zr (4 at 3.14 and 4 at 3.23 Å) and 4 Mg at 3.19 Å [cuboctahedron]", "Zr4": "2 Hf at 3.17 Å, 8 Zr (2 at 3.17, 4 at 3.19 and 2 at 3.23 Å) and 2 Mg at 3.20 Å [cuboctahedron]"}, "lowest_mixture_of_other_formulas": [{"formula": "Zr", "share_of_atoms": 0.417}, {"formula": "MgZr", "space_group": "P4/nmm", "share_of_atoms": 0.333, "formation_energy_eV_per_atom": -0.023, "structure_is_from": "OQMD"}, {"formula": "HfZr2", "space_group": "P6/mmm", "share_of_atoms": 0.25, "formation_energy_eV_per_atom": -0.03, "structure_is_from": "OQMD"}], "energy_above_that_mixture_meV_per_atom": 58}, "notes_on_the_results": {"notes": ["No lower state came from starting with parallel or opposed spins."]}, "run_times": {"relaxation_and_ground_state": ["The learned potential PET-MAD, first guess at the structure, which DFT may not use (12 atoms): 13 s on 4 vCPUs (AMD EPYC).", "r²SCAN single point, 18 runs (12 atoms): from 13 s (128 k-points, light settings) to 63 s (128 k-points, spin-polarised, light settings) on 4 vCPUs (AMD EPYC), summing to 9.1 min.", "r²SCAN single point, 2 runs (24 atoms, 64 k-points, spin-polarised, light settings): 17 to 32 s each on 16 vCPUs (AMD EPYC).", "r²SCAN relaxation (12 atoms, 128 k-points, 5 steps): 13 s on 16 vCPUs (AMD EPYC).", "r²SCAN single point with band energies (12 atoms, 144 k-points, bands at 103 k-points): 11 s on 16 vCPUs (AMD EPYC).", "r²SCAN single point with density of states (12 atoms, 147 k-points, 1,176-point k-mesh for the density of states): 10 s on 16 vCPUs (AMD EPYC).", "r²SCAN+SOC single point with density of states (12 atoms, 147 k-points, 1,176-point k-mesh for the density of states): 49 s on 16 vCPUs (AMD EPYC).", "Together these used 72 vCPU-minutes."]}}